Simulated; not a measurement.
{"material": "amorphous Si₅₉Mg₄₁ oxide", "family": "silicate glasses and oxynitrides", "design": {"base": "Si", "second": "Mg", "second_percent": 41, "third": null, "third_percent": 0, "fourth": null, "fourth_percent": 0, "nitrogen": 0}, "nominal_atomic_percent": {"Mg": 15.83, "O": 61.39, "Si": 22.78}, "method": "One cell of this glass, which learned potentials quenched from the melt and DFT then relaxed. One cell's values scatter about the glass's. Springs kept the hot anions from pairing. So fast a quench leaves more disorder than a real glass has, and the composition may really crystallise or unmix. VASP then calculated the cells in r²SCAN+rVV10 at one k-point, without spin. A learned potential proposes how the ions follow a strain or a field, and directions in which it slides are pinned. That can leave one cell's modulus a fifth too high. The moduli are Voigt's averages, an upper bound. Neighbours are counted within 1.32 times the cation's usual distance to its three nearest anions, and their means are over the cations. The mean bond length averages each kind of bond's median. The formation energy is from the elements' crystals and molecules, with no correction. The electrons' responses are plain r²SCAN's. The spectrum is of independent electrons on a finer mesh, with the empty bands raised by HSE06's shift. Tauc's line is fitted where α is 30,000 to 200,000 per cm, and no gap is given where it ends well below the cells' lowest transitions. The index is at 633 nm, from ε∞ in a finite field, with that spectrum's dispersion.", "check_against_measurements": {"summary": "Against measurements on dense films and bulk glasses of oxides and oxynitrides, this method's mean error, and its root-mean-square error in a change, were: density 1% low and 5% (45 cases); Young's modulus 18% low and 21% (29 cases); index 1% high and 3% (34 cases); dielectric constant κ 3% low and 37% (76 cases); Tauc gap 13% low and 23% (31 cases, and 1 with no value). Over amorphous materials of all sorts, they were 1% high and 2% for 50 bond lengths, and 1% high and 13% for 53 coordination numbers. No formation energy or thermal conductivity was compared.", "properties": {"density": {"bar": "met", "least_change_taken_as_resolved": "12%"}, "Young's modulus": {"bar": "missed, with an error in a change of 21% (23% among films), against a bar of 11% and 64% for predicting no change", "least_change_taken_as_resolved": "26%"}, "refractive index": {"bar": "missed, with an error in a change of 4.1% among films, against a bar of 3.5% and 19% for predicting no change", "least_change_taken_as_resolved": "7%"}, "dielectric constant κ": {"bar": "missed, with an error in a change of 37% (45% among films), against a bar of 15% and 90% for predicting no change", "least_change_taken_as_resolved": "45%"}, "Tauc gap": {"bar": "missed, with an error in a change of 23%, against a bar of 9% and 39% for predicting no change", "least_change_taken_as_resolved": "26%"}, "mean bond length": {"bar": "missed, with an error in a change of 2.7% among films, against a bar of 2% and 22% for predicting no change", "least_change_taken_as_resolved": "4%"}, "mean coordination number": {"bar": "missed, with an error in a change of 13% (15% among films), against a bar of 10% and 69% for predicting no change", "least_change_taken_as_resolved": "17%"}}}, "atoms_in_the_cell": {"Mg": 16, "O": 62, "Si": 23}, "density_g_per_cm3": 2.679, "youngs_modulus_gpa": 88.656, "mean_coordination": 4.333, "mean_bond_length_angstrom": 1.808, "formation_energy_ev_per_atom": -2.973, "bulk_modulus_gpa": 68.167, "shear_modulus_gpa": 34.544, "failures": [], "structure_from_the_learned_potential": {"cubic_cell_side_angstrom": 10.811, "positions_angstrom": {"Mg": [[5.336, 9.862, 9.418], [10.727, 0.864, 3.06], [5.32, 4.873, 7.671], [9.574, 8.717, 3.904], [6.907, 4.49, 4.768], [0.184, 4.326, 2.018], [2.945, 5.039, 10.05], [9.128, 0.068, 6.63], [0.675, 6.585, 4.826], [10.228, 1.845, 10.282], [7.822, 3.815, 8.844], [1.886, 4.237, 6.93], [0.919, 9.368, 8.664], [7.281, 8.718, 0.612], [10.009, 3.136, 4.874], [4.477, 7.477, 0.183]], "O": [[5.992, 8.235, 4.057], [3.731, 3.81, 7.431], [0.514, 1.005, 8.907], [3.289, 1.816, 3.218], [4.544, 10.466, 3.779], [5.934, 7.991, 9.694], [1.182, 6.032, 2.935], [9.186, 1.411, 4.115], [8.817, 9.135, 5.718], [3.86, 1.649, 8.905], [4.578, 7.648, 6.976], [6.81, 5.516, 8.822], [9.441, 4.303, 3.265], [6.555, 0.633, 8.428], [3.749, 6.026, 3.549], [1.178, 10.424, 6.883], [10.614, 3.787, 0.007], [7.06, 10.75, 3.874], [3.935, 3.628, 10.697], [3.045, 6.3, 0.884], [9.502, 6.149, 1.546], [0.685, 8.528, 5.037], [9.639, 4.606, 8.383], [2.845, 3.934, 4.771], [3.188, 1.076, 0.405], [8.46, 4.539, 6.008], [9.655, 6.789, 4.158], [7.319, 5.965, 3.29], [5.76, 1.787, 10.674], [9.957, 8.674, 0.378], [4.007, 9.378, 0.023], [2.746, 6.039, 6.169], [7.512, 1.166, 6.112], [4.025, 9.988, 8.056], [2.098, 2.071, 6.918], [2.466, 4.085, 2.153], [2.606, 10.188, 2.169], [8.19, 7.173, 10.325], [7.658, 7.799, 7.745], [7.13, 10.421, 10.614], [6.807, 2.71, 4.11], [6.491, 3.142, 7.645], [0.771, 2.698, 3.46], [9.866, 6.828, 6.899], [10.346, 1.669, 6.505], [3.882, 6.089, 8.759], [5.894, 7.473, 1.504], [1.362, 9.785, 0.04], [10.712, 6.352, 10.106], [3.178, 9.217, 5.632], [5.728, 9.824, 6.021], [1.787, 0.124, 4.417], [1.412, 4.61, 8.842], [10.394, 0.668, 0.98], [5.247, 5.131, 5.588], [8.287, 2.099, 9.84], [10.72, 9.71, 2.643], [1.957, 7.841, 8.021], [0.209, 4.708, 5.986], [4.806, 1.542, 6.494], [9.81, 9.341, 8.028], [8.068, 8.363, 2.456]], "Si": [[3.211, 6.988, 7.597], [4.175, 2.12, 10.428], [2.352, 3.089, 3.442], [7.041, 1.07, 9.986], [8.985, 5.829, 3.098], [9.636, 7.096, 0.237], [3.112, 0.228, 3.431], [2.653, 5.744, 2.342], [5.864, 9.808, 4.415], [3.772, 5.314, 5.024], [4.383, 9.245, 6.732], [0.8, 1.164, 7.352], [6.31, 1.634, 7.136], [0.015, 4.808, 9.569], [1.656, 9.676, 5.495], [9.067, 8.267, 7.07], [2.86, 10.315, 0.579], [9.675, 5.219, 6.772], [10.807, 9.908, 1.053], [7.596, 1.391, 4.407], [7.089, 7.074, 9.067], [6.751, 7.495, 2.843], [3.666, 2.229, 7.439]]}}, "structure_relaxed_by_dft": {"cubic_cell_side_angstrom": 10.79, "positions_angstrom": {"Mg": [[5.34, 9.851, 9.416], [10.719, 0.852, 3.054], [5.305, 4.864, 7.664], [9.549, 8.68, 3.899], [6.887, 4.47, 4.759], [0.184, 4.267, 2.012], [2.944, 5.027, 10.041], [9.105, 0.084, 6.597], [0.671, 6.557, 4.803], [10.21, 1.847, 10.279], [7.809, 3.808, 8.812], [1.881, 4.24, 6.899], [0.888, 9.352, 8.663], [7.24, 8.685, 0.622], [9.993, 3.12, 4.868], [4.443, 7.49, 0.203]], "O": [[6.012, 8.185, 4.088], [3.722, 3.82, 7.379], [0.507, 1.023, 8.897], [3.342, 1.816, 3.284], [4.518, 10.352, 3.722], [5.91, 7.978, 9.71], [1.167, 5.972, 2.923], [9.176, 1.393, 4.103], [8.78, 9.126, 5.697], [3.861, 1.672, 8.87], [4.581, 7.645, 6.993], [6.803, 5.509, 8.792], [9.43, 4.265, 3.256], [6.56, 0.618, 8.396], [3.73, 6.05, 3.55], [1.155, 10.406, 6.879], [10.614, 3.775, 0.011], [7.029, 10.726, 3.843], [4.034, 3.666, 10.644], [3.021, 6.293, 0.874], [9.474, 6.115, 1.529], [0.671, 8.493, 5.041], [9.628, 4.581, 8.366], [2.832, 3.958, 4.776], [3.139, 1.144, 0.382], [8.429, 4.505, 6.007], [9.629, 6.753, 4.154], [7.303, 5.918, 3.28], [5.737, 1.692, 10.66], [9.963, 8.648, 0.367], [4.021, 9.416, 0.067], [2.744, 6.055, 6.167], [7.489, 1.177, 6.071], [4.024, 9.989, 8.063], [2.089, 2.072, 6.89], [2.53, 4.064, 2.148], [2.533, 10.261, 2.147], [8.174, 7.162, 10.298], [7.598, 7.819, 7.729], [7.179, 10.372, 10.566], [6.796, 2.709, 4.047], [6.459, 3.127, 7.641], [0.799, 2.684, 3.445], [9.801, 6.815, 6.912], [10.319, 1.688, 6.486], [3.88, 6.071, 8.753], [5.852, 7.446, 1.524], [1.362, 9.781, 0.016], [10.699, 6.334, 10.076], [3.165, 9.189, 5.649], [5.71, 9.825, 6.007], [1.787, 0.12, 4.43], [1.426, 4.589, 8.818], [10.387, 0.669, 0.99], [5.248, 5.144, 5.58], [8.273, 2.111, 9.821], [10.7, 9.669, 2.646], [1.949, 7.839, 8.032], [0.206, 4.715, 5.968], [4.791, 1.533, 6.454], [9.769, 9.339, 8.017], [8.053, 8.312, 2.446]], "Si": [[3.204, 6.983, 7.602], [4.185, 2.138, 10.392], [2.381, 3.085, 3.45], [7.051, 1.05, 9.958], [8.971, 5.792, 3.083], [9.621, 7.076, 0.231], [3.111, 0.227, 3.44], [2.652, 5.728, 2.336], [5.854, 9.765, 4.402], [3.769, 5.334, 5.025], [4.378, 9.238, 6.738], [0.792, 1.174, 7.339], [6.293, 1.622, 7.108], [0.026, 4.791, 9.544], [1.643, 9.645, 5.5], [9.019, 8.266, 7.06], [2.841, 10.355, 0.563], [9.643, 5.208, 6.759], [0.005, 9.883, 1.056], [7.578, 1.387, 4.366], [7.061, 7.07, 9.052], [6.735, 7.448, 2.848], [3.659, 2.236, 7.4]]}}, "run_times": ["melt and quench on the learned potential PET-MAD-S 1.6, 6 runs (101 atoms): 4,513 to 4,778 s each on 4 vCPUs (AMD EPYC).", "r²SCAN+rVV10 relaxation in VASP, 6 runs (101 atoms): 191 to 428 s each on 16 vCPUs (AMD EPYC, Intel Xeon).", "r²SCAN response to a field in VASP, 4 runs (101 atoms): 885 to 1,220 s each on 16 vCPUs (AMD EPYC).", "r²SCAN+rVV10 force constants in VASP, 4 runs (101 atoms): 427 to 846 s each on 16 vCPUs (AMD EPYC, Intel Xeon).", "r²SCAN+rVV10 elastic constants in VASP, 6 runs (101 atoms): 568 to 738 s each on 16 vCPUs (AMD EPYC, Intel Xeon).", "HSE06 levels in VASP, 4 runs (101 atoms): 90 to 158 s each on 16 vCPUs (AMD EPYC, Intel Xeon).", "r²SCAN optical spectrum in VASP, 4 runs (101 atoms): 460 to 612 s each on 16 vCPUs (AMD EPYC, Intel Xeon).", "r²SCAN response to a field in VASP (again, by damped steps, as the Born charges had missed their sum rule) (101 atoms): 1,626 s on 16 vCPUs (AMD EPYC)."]}